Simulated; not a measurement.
{"formula": "Sc3Hf3NbN8", "space_group": "R-3m", "property": "orbital make-up of the electronic states", "method": {"name": "r²SCAN, with Löwdin's projections of the states", "program": "our DFT code", "known_error": "In our tests on 61 crystals, our DFT code and VASP agreed within 0.05 eV on a centre and 1 point on a share nine times in ten, but another choice of orbitals often changes a share by 10 to 60% of itself, and typically moves a centre by 0.1 eV, or by 0.3 for an early metal's d and 0.7 for a metal's p."}, "notes": ["Our DFT code projects the states on free atoms' orbitals, made orthogonal by Löwdin's method, and our own script averages over energy, so counts and shares are approximate.", "A shell's centre is the mean energy of the middle 80% of its filled states, over all its element's atoms, and its marks are the means around their 10% and 90% points. Its count includes its share of the bonds, so a formally empty shell has one too.", "What a shell has below the lowest energy that is counted, as in the 2s bands of N, O and F, is left out, so its count can be short.", "Energies are from the Fermi level, and states are counted down to −12 eV. A shell may have gaps between its marks, so its centre is a mean and needn't be a level. Weight in a distant band can pull a mark far out, and the centre too.", "Densities of states are of both spins, and are converged to about 5%, except beside narrow peaks and in dips. Those at the Fermi level are averaged over about 0.1 eV, so beside a steep edge they take in its tail.", "The rest of the states lies in shells that aren't named, such as most elements' outer s, or in no orbital, as between the atoms. Most metals' empty p shells aren't projected on, so their neighbours' counts and shares take in part of that weight.", "The d shell of Sc is wide enough to take in part of the neighbours' states, so its weight in the filled states and at the Fermi level can be too high.", "These states are calculated without spin–orbit coupling, which would split Hf 5d."], "values": {"filled_shells": {"Sc 3d": {"electrons_per_atom": 1.5, "centre_eV": -3.99, "lower_mark_eV": -6.1, "upper_mark_eV": -0.8}, "Hf 5d": {"electrons_per_atom": 2.1, "centre_eV": -4.7, "lower_mark_eV": -6.4, "upper_mark_eV": -1.6}, "Nb 4d": {"electrons_per_atom": 2.9, "centre_eV": -5.24, "lower_mark_eV": -6.8, "upper_mark_eV": -2.9}, "N 2p": {"electrons_per_atom": 4.2, "centre_eV": -4.45, "lower_mark_eV": -6.2, "upper_mark_eV": -2.6}}, "states_at_the_fermi_level_per_eV_per_atom": 0.16, "mean_states_per_eV_per_atom_in_ranges_from_the_fermi_level": {"−1.5 to 0 eV": 0.089, "−0.3 to 0 eV": 0.14, "0 to 0.3 eV": 0.21, "0 to 1.5 eV": 0.34}, "shares_at_the_fermi_level_percent": {"Hf 5d": 32, "Sc 3d": 32, "N 2p": 21, "Nb 4d": 12, "the rest": 3}, "states_at_the_fermi_level_per_eV_per_atom_of_its_element": {"Sc 3d": 0.25, "Hf 5d": 0.25, "Nb 4d": 0.28, "N 2p": 0.06}}, "structure": {"cell": {"a": 6.331, "c": 15.558}, "sites": [["Sc", "9d", 0.5, 0, 0.5], ["Hf", "9e", 0.5, 0, 0], ["Nb", "3a", 0, 0, 0], ["N", "6c", 0, 0, 0.2514], ["N", "18h", 0.1591, 0.8409, 0.0769]], "relaxed_in": "r²SCAN", "starting_structure": "a calculated one from the Alexandria database"}, "ground_state": {"method": "r²SCAN", "program": "our DFT code", "energy_above_hull_meV_per_atom": 75, "magnetic_order": "none"}, "notes_on_the_results": {"notes": ["Within 1.5 eV of the Fermi level the density of states, per eV and atom and averaged over about 0.1 eV, is highest (0.46) at +1.30 eV. Within 1.5 eV of the Fermi level it is lowest (0.006) at the lower end of that range."]}, "run_times": {"this_property": ["Our DFT code, r²SCAN single point with density of states (15 atoms, 7×7×7 k-mesh, 13×13×13 k-mesh for the density of states): 18 s on 16 vCPUs (AMD EPYC)."]}}